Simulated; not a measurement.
{"formula": "HfS2", "space_group": "P6_3/mmc", "property": "point defect", "of": {"defect": "Al on Hf's site"}, "method": {"name": "DD-RSH-CAM supercell at one k-point, with the atoms held where r²SCAN+rVV10 left them after a search in PBEsol, and corrected for its size", "program": "VASP 6.6.1, with our DFT code for the band gap and the permittivities, and pydefect 0.10.1 for the correction", "known_error": "Four deep acceptors' levels were 0.4 to 1.2 eV deeper than measured."}, "notes": ["Charges from +1 to −1 were calculated, in a supercell of 54 atoms whose images lie 10.9 Å apart. There, at one mean-value k-point, away from Γ, VASP relaxed nine defect structures with PBEsol, and then, with r²SCAN+rVV10, the best at each charge that the defect held. A relaxation stops, often at its first step in the second functional, once it is predicted to gain under 4 meV more in the first or 8 meV in the second, and that gain is counted. One that runs out of steps may have up to 50 meV left. The size correction (after Kumagai and Oba) uses a static permittivity of 4 to 32 by axis.", "This Al has no valence electron left to give once the defect's charge is −1, so at +1 the further holes are on the host's atoms. Only the nearest neighbours are listed, so longer bonds may be left out.", "The remaining notes are on the crystal's structure and ground state.", "The gap in r²SCAN+rVV10 is typically 20 to 30% too narrow, by our tests."], "caution": "Some of these results are doubtful; see the notes after them.", "structure": {"cell": {"a": 3.63, "c": 12.9}, "sites": [["Hf", "2a", 0, 0, 0], ["S", "4f", "1/3", "2/3", 0.1114]], "relaxed_in": "r²SCAN+rVV10", "starting_structure": "a calculated one from the Alexandria database"}, "values": {"host_band_gap_eV": 2.22, "stable_charges": [1, -1], "transition_levels": [{"charges": "+1/-1", "above_valence_band_eV": 0.61, "below_conduction_band_eV": 1.61}]}, "ground_state": {"method": "r²SCAN+rVV10", "program": "our DFT code", "energy_above_hull_meV_per_atom": 26, "magnetic_order": "none"}, "notes_on_the_results": {"notes": ["VASP then ran DD-RSH-CAM on four of the defect's structures and on the perfect cell, with the atoms held. Those are the states that were stable in r²SCAN or might become so, and the hybrid hasn't tested any other charge. The valence-band top is the perfect cell's highest level, moved by r²SCAN's step from its k-point to the true top, and the gap of 2.2 eV is DD-RSH-CAM's by our DFT code. These values leave out spin–orbit coupling, which narrows the ground state's gap by 0.03 eV. DD-RSH-CAM's share of exact exchange falls from 100% at short range to 15% at long range, which is the inverse of the crystal's electronic permittivity, and is half way between at 0.4 Å. Where a band edge is made of d levels whose shell isn't full, DD-RSH-CAM's gap can be far too wide: by 1 to 3 eV in the monoxides from MnO to NiO (Liu et al., 2020, J. Phys.: Condens. Matter 32, 015502). In our tests it is 0.7 eV too wide in TiO₂, whose shell is empty, and in LiCoO₂, whose cobalt has no moment, it is 6.5 eV where HSE06 gives 4.2.", "As the Fermi level rises through the gap, the defect's charge goes from +1 to −1. (+1/−1) lies 0.61 eV above the valence-band top and 1.61 eV below the conduction-band bottom. It takes more than one electron at once (negative U), and there the charge 0 lies 0.14 eV higher.", "Counting from the valence-band top, the study from r²SCAN+rVV10's energies, in HSE06's gap of 1.9 eV, has (+1/0) unsettled at 0.09 eV; (0/−1) at 0.41 eV. That puts (0/−1) 1.47 eV below HSE06's conduction-band bottom. That study's energy at a charge of 0 isn't plain r²SCAN's, whose self-interaction tends to spread a carrier. The trapped hole's energy is taken from its orbital, as calculated in the same structure without that carrier.", "At a charge of −1, it has 6 S at 2.46 Å, where Hf had 6 S at 2.54 Å. At a charge of +1, it has 6 S at 2.29 to 2.51 Å, where Hf had 6 S at 2.54 Å, and lies 0.4 Å off the site, and two S have formed a bond of 2.21 Å.", "With self-interaction taken out, the study in r²SCAN traps a hole 0.41 eV from the valence-band top, at a charge of 0. Methods can differ by half an eV or more on such a carrier, even on one structure.", "The remaining notes are on the crystal's structure and ground state.", "The crystal lies 26 meV per atom above another structure of this formula, in space group P-3m1."]}, "run_times": {"this_property": ["Our DFT code, r²SCAN DFPT permittivity and Born charges with their ground state (6 atoms, 192 k-points, 576-point k-mesh for the density and further k-points of its own for the field's response): 57 s on 4 vCPUs (AMD EPYC).", "Our DFT code, RPA@r²SCAN dielectric matrix at one q-point with its ground state (6 atoms, 9 k-points, 1,322 empty bands, 150 eV screening cutoff): 16 s on 16 vCPUs (AMD EPYC).", "Our DFT code, DD-RSH-CAM single point (6 atoms, 192 k-points): 37 s on 16 vCPUs (AMD EPYC).", "Our DFT code, DD-RSH-CAM's screened stand-in single point with band energies (6 atoms, 192 k-points, bands at 1 k-point): 50 s on 16 vCPUs (AMD EPYC).", "Our DFT code, r²SCAN single point, 2 runs (6 atoms): 3 s (98 k-points) and 3 s (300 k-points) on 4 vCPUs (AMD EPYC).", "Our DFT code, r²SCAN single point with band energies, 3 runs (6 atoms): from 4 s (98 k-points, bands at 35 k-points) to 8 s (192 k-points, bands at 4 k-points) on 4 vCPUs (AMD EPYC), summing to 17 s.", "Our DFT code, HSE06 single point with band energies (6 atoms, 192 k-points, bands at 1 k-point): 39 s on 16 vCPUs (AMD EPYC).", "Our DFT code, r²SCAN DFPT Γ-point phonons, permittivity and Born charges with their ground state (6 atoms, 192 k-points, 576-point k-mesh for the density and further k-points of its own for the field's response): 39 s on 16 vCPUs (AMD EPYC).", "pydefect, finite-size charge corrections, 14 runs: 2 to 4 s each on 4 vCPUs, summing to 32 s.", "Its runs, timed or not, include those on the perfect crystal, and the semilocal search for the defect's structures."]}}